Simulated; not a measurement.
{"material": "amorphous SiO₂/largely crystalline HfO₂ with an oxide layer of 75% La and 25% Dy", "family": "dipole layers between amorphous silica and largely crystalline hafnia", "design": {"dopant": "La", "codopant": "Dy", "share": 25}, "added_cations_1e14_per_cm2": {"Dy": 1.81, "La": 5.44}, "method": "Learned potentials made this structure. NEP89 quenched the two films, and PET-MAD relaxed them, and then, with every mass set to 25 u, melted the middle of the stack at 5000 K, held it at 3200 K for 4.5 ps, cooled it to 1400 K in 9 ps and then to 100 K, and relaxed it. r²SCAN in our DFT code at 500 eV (PAW, Γ point, dipole correction) then relaxed it for up to 12 steps, towards 0.12 eV/Å. Atoms tagged 0 stayed where the potentials put them, and those tagged 2 moved as one body. The undoped stacks' and crystalline oxides' values were calculated beforehand in our DFT code, with the same PAW files. A threshold shift is the vacuum step of a blank, which is the same stack with a layer of HfO₂, less this stack's. The learned potential is poor for open 4f shells, so it melted Y in place of Dy, and only the DFT relaxation tells the two apart. There Dy is trivalent, with its 4f electrons held in the core, so their levels are left out of the gap.", "check_against_measurements": "This method missed its check: for six elements, differences between mean shifts were 0.32 V off, where 0.25 was allowed and predicting no change gives 0.44. That supports a large change's direction, and not its size. The other quantities are unchecked. Measured with Dy alone, in other stacks: about −0.25 V from a 1 nm cap, of which an unknown share reached the interface (Van Elshocht et al., Journal of Vacuum Science and Technology B 27, 209, 2009).", "limits": "There is no silicon channel, gate metal or fixed charge, and the layer was put at the interface by hand. The potentials have no explicit long-range electrostatics. PET-MAD's energies favour large dipoles more than r²SCAN's do, so it probably exaggerates differences between layers. The slab's free faces can set its gap. The melt's height is fixed by an assumed volume for each oxide, which the added thickness mostly repeats.", "note": "This is one small glass. Its step scatters from glass to glass by 0.6 to 1.2 V, depending on the layer, so only the mean of many is a prediction. A state's shares are as our DFT code divides it among the atoms, and another division would give other shares.", "caution": "Some of these results are doubtful; see the notes after them.", "zero_of_the_shifts": "The blank only adds HfO₂ to HfO₂, which should shift nothing, yet its vacuum step lies 0.26 ± 0.05 V from that of the stack with no layer, for an unknown cause. So the zero of these shifts is unsure by about that much, and those from the blank were mostly more negative than the measured ones.", "threshold_shift_of_all_cells_V": {"mean": -0.62, "standard_error": 0.06, "cells": 127, "mean_from_the_stack_with_no_layer": -0.359}, "r2SCAN": {"vacuum_step_hafnia_less_silica_eV": -1.005, "slab_gap_eV": 4.431, "highest_filled_state_shares": {"O": 0.87, "Si": 0.0, "Hf": 0.01, "La": 0.1, "Dy": 0.02}, "lowest_empty_state_shares": {"O": 0.39, "Si": 0.0, "Hf": 0.61, "La": 0.0, "Dy": 0.0}, "threshold_shift_V": -0.836, "largest_force_left_eV_per_angstrom": 0.344, "dopants": {"Dy": {"effective_coordination_number": 5.64, "oxygen_bond_angstrom": 2.257, "share_of_its_oxygens_on_Si": 0.42, "share_of_its_oxygens_on_Hf": 0.33}, "La": {"effective_coordination_number": 4.77, "oxygen_bond_angstrom": 2.383, "share_of_its_oxygens_on_Si": 0.55, "share_of_its_oxygens_on_Hf": 0.36}}, "Si_O_Si_bridges": 42, "oxygens_on_one_Si": 12, "O_O_bonds": 0}, "structure_from_the_learned_potentials": {"cell_angstrom": [10.5, 10.5, 29.0], "elements": "O Si O Si O O Si Si O Si O Si O O O O Si O O O O Si Si O O O Si O O O O O Si O O O O Si O O O O Si O O Si Si Si O O O Si O O Si O O O O O O Si Si O O O O O Si Si Si Si O Hf O O Hf O O O Hf Hf O O O Hf O Hf O Hf O O Hf O O O O Hf O O O O O Hf Hf O O Hf Hf O O Hf Hf O Hf O O Hf O O O O O O O O Hf O Hf O Hf O O O O O O Hf O O O Hf Hf Hf O O O La Dy O La Dy O La O O O La La O O O La O", "tags": "00111000011111000101011110011001010101110110101111110011011000000000001111222222211212111121222212111111212122222222212111122221112212121111211111111111111111111111", "positions_angstrom": [[10.264, 2.8, 5.285], [2.263, 7.018, 6.83], [2.379, 8.297, 13.429], [6.369, 9.098, 12.389], [3.578, 7.517, 10.998], [3.798, 2.827, 8.074], [10.419, 5.594, 7.325], [8.931, 3.667, 5.794], [3.517, 6.931, 5.826], [3.422, 8.586, 12.229], [5.002, 1.378, 9.913], [3.952, 2.57, 9.715], [8.507, 1.384, 12.021], [3.203, 10.075, 11.571], [2.628, 7.058, 8.41], [5.298, 7.05, 7.65], [6.586, 6.3, 8.242], [7.029, 9.73, 13.715], [7.691, 7.498, 8.308], [8.856, 6.452, 10.445], [1.378, 5.684, 6.646], [9.06, 2.07, 13.408], [2.133, 0.82, 11.561], [9.444, 2.548, 9.864], [0.769, 0.204, 10.844], [4.754, 1.205, 6.133], [3.985, 2.627, 6.47], [6.072, 9.767, 10.929], [2.897, 1.754, 15.818], [5.816, 10.239, 8.104], [1.142, 0.468, 5.915], [6.716, 5.278, 12.041], [9.658, 3.0, 8.355], [1.924, 1.246, 13.101], [2.437, 2.69, 5.922], [5.443, 2.35, 15.311], [10.167, 6.987, 8.102], [7.981, 6.401, 11.872], [4.603, 3.879, 10.501], [4.908, 8.608, 12.975], [7.506, 3.908, 5.008], [1.227, 8.159, 10.335], [6.076, 0.23, 9.622], [3.308, 9.922, 7.225], [7.563, 0.853, 9.598], [5.055, 7.336, 6.063], [0.516, 9.506, 9.783], [9.058, 7.502, 9.18], [6.281, 5.667, 9.666], [7.101, 3.22, 10.609], [9.453, 8.998, 9.666], [6.105, 4.469, 10.72], [1.452, 8.335, 6.321], [1.031, 9.946, 8.322], [2.369, 7.028, 10.0], [2.641, 2.065, 10.56], [5.306, 8.948, 5.839], [1.874, 5.587, 10.433], [7.319, 7.844, 12.009], [5.923, 6.235, 5.198], [10.247, 4.506, 8.507], [1.723, 9.815, 6.9], [6.281, 4.722, 5.769], [6.855, 5.044, 7.258], [4.933, 3.802, 5.841], [8.547, 2.899, 7.177], [9.44, 5.187, 6.104], [0.447, 2.175, 7.77], [0.943, 2.064, 6.2], [4.836, 10.209, 6.798], [4.233, 2.529, 16.333], [8.127, 1.978, 10.589], [4.103, 2.635, 20.246], [0.536, 9.339, 18.323], [0.539, 6.485, 23.929], [0.534, 8.927, 23.991], [9.289, 2.539, 23.568], [2.285, 6.534, 21.97], [4.035, 6.484, 23.927], [2.286, 1.287, 21.986], [2.285, 7.78, 23.559], [3.9, 4.065, 18.756], [5.788, 10.468, 18.356], [9.286, 9.259, 22.177], [7.518, 9.559, 16.406], [5.788, 2.539, 23.568], [4.006, 0.038, 20.274], [5.646, 1.358, 19.817], [9.169, 0.232, 18.242], [2.267, 6.845, 19.842], [5.783, 6.538, 21.97], [2.227, 8.084, 18.145], [0.538, 5.122, 22.452], [2.286, 4.005, 22.171], [7.537, 8.927, 23.992], [0.537, 3.684, 23.987], [7.505, 0.075, 20.31], [9.286, 7.783, 23.561], [9.644, 3.047, 18.936], [9.298, 8.189, 18.235], [7.487, 7.863, 20.002], [5.796, 5.025, 18.527], [7.281, 2.512, 19.588], [9.332, 6.86, 19.852], [4.036, 10.374, 22.468], [0.559, 8.048, 20.034], [9.289, 6.535, 21.974], [0.563, 4.367, 18.307], [7.538, 10.375, 22.471], [5.788, 4.01, 22.173], [7.538, 1.242, 23.945], [2.287, 2.537, 23.569], [0.536, 10.374, 22.469], [9.29, 4.005, 22.169], [7.54, 5.121, 22.45], [0.54, 1.24, 23.945], [4.034, 8.925, 23.989], [9.12, 1.359, 19.856], [4.038, 1.239, 23.944], [3.999, 9.215, 16.31], [3.984, 5.404, 20.339], [1.986, 2.999, 18.869], [0.51, 0.424, 20.211], [5.788, 9.263, 22.181], [7.54, 3.684, 23.983], [5.787, 1.291, 21.986], [5.786, 7.781, 23.559], [2.389, 5.504, 18.286], [7.519, 9.264, 18.484], [4.883, 6.304, 15.205], [4.036, 5.121, 22.452], [2.285, 9.26, 22.178], [7.612, 5.395, 20.339], [9.287, 1.286, 21.988], [10.276, 3.093, 13.07], [7.535, 6.487, 23.923], [2.322, 0.099, 18.28], [2.4, 1.339, 19.872], [0.576, 5.451, 20.252], [5.828, 7.92, 18.007], [4.036, 3.682, 23.985], [7.768, 4.213, 18.61], [4.022, 9.249, 18.371], [5.795, 6.675, 19.784], [9.522, 0.96, 14.526], [3.791, 4.09, 16.583], [7.839, 2.878, 14.082], [2.741, 6.005, 15.74], [5.814, 8.246, 15.53], [7.596, 3.691, 16.732], [7.459, 1.467, 15.963], [1.311, 2.928, 14.684], [7.64, 7.038, 15.23], [6.807, 4.919, 14.882], [4.736, 2.254, 17.896], [4.087, 7.874, 19.912], [0.485, 9.266, 16.259], [0.56, 5.095, 12.117], [9.047, 8.739, 14.897], [1.981, 4.779, 13.891], [9.312, 5.541, 18.295], [0.784, 4.223, 16.377], [2.289, 10.088, 15.067], [9.068, 6.061, 12.986]]}, "structure_after_r2SCAN": {"cell_angstrom": [10.5, 10.5, 29.0], "elements": "O Si O Si O O Si Si O Si O Si O O O O Si O O O O Si Si O O O Si O O O O O Si O O O O Si O O O O Si O O Si Si Si O O O Si O O Si O O O O O O Si Si O O O O O Si Si Si Si O Hf O O Hf O O O Hf Hf O O O Hf O Hf O Hf O O Hf O O O O Hf O O O O O Hf Hf O O Hf Hf O O Hf Hf O Hf O O Hf O O O O O O O O Hf O Hf O Hf O O O O O O Hf O O O Hf Hf Hf O O O La Dy O La Dy O La O O O La La O O O La O", "tags": "00111000011111000101011110011001010101110110101111110011011000000000001111222222211212111121222212111111212122222222212111122221112212121111211111111111111111111111", "positions_angstrom": [[10.264, 2.8, 5.285], [2.263, 7.018, 6.83], [2.27, 8.37, 13.228], [6.326, 9.196, 12.334], [3.632, 7.782, 10.86], [3.798, 2.827, 8.074], [10.419, 5.594, 7.325], [8.931, 3.667, 5.794], [3.517, 6.931, 5.826], [3.376, 8.766, 12.14], [4.99, 1.429, 9.877], [3.941, 2.618, 9.708], [8.388, 1.313, 11.899], [3.136, 10.281, 11.578], [2.628, 7.058, 8.41], [5.298, 7.05, 7.65], [6.586, 6.3, 8.242], [7.129, 9.812, 13.554], [7.691, 7.498, 8.308], [8.806, 6.468, 10.458], [1.378, 5.684, 6.646], [8.612, 2.258, 13.222], [1.995, 0.946, 11.447], [9.496, 2.546, 9.868], [0.698, 0.216, 10.753], [4.754, 1.205, 6.133], [3.985, 2.627, 6.47], [6.058, 9.887, 10.9], [2.154, 1.59, 15.584], [5.816, 10.239, 8.104], [1.142, 0.468, 5.915], [6.752, 5.238, 12.026], [9.658, 3.0, 8.355], [1.56, 1.44, 12.897], [2.437, 2.69, 5.922], [4.743, 1.995, 14.979], [10.167, 6.987, 8.102], [7.883, 6.485, 11.895], [4.626, 3.877, 10.545], [4.834, 8.794, 12.952], [7.506, 3.908, 5.008], [1.166, 8.116, 10.318], [6.073, 0.3, 9.582], [3.308, 9.922, 7.225], [7.558, 0.915, 9.433], [5.055, 7.336, 6.063], [0.483, 9.479, 9.755], [9.044, 7.506, 9.174], [6.245, 5.702, 9.667], [7.156, 3.275, 10.446], [9.418, 9.004, 9.641], [6.133, 4.471, 10.689], [1.452, 8.335, 6.321], [1.031, 9.946, 8.322], [2.421, 7.087, 10.006], [2.575, 2.147, 10.458], [5.306, 8.948, 5.839], [2.092, 5.628, 10.516], [7.024, 7.816, 11.89], [5.923, 6.235, 5.198], [10.247, 4.506, 8.507], [1.723, 9.815, 6.9], [6.281, 4.722, 5.769], [6.855, 5.044, 7.258], [4.933, 3.802, 5.841], [8.547, 2.899, 7.177], [9.44, 5.187, 6.104], [0.447, 2.175, 7.77], [0.943, 2.064, 6.2], [4.836, 10.209, 6.798], [3.55, 2.292, 15.992], [8.119, 1.981, 10.484], [3.329, 2.482, 19.862], [-0.204, 9.167, 17.98], [-0.233, 6.324, 23.514], [-0.238, 8.766, 23.575], [8.516, 2.378, 23.152], [1.512, 6.373, 21.555], [3.262, 6.323, 23.512], [1.513, 1.126, 21.571], [1.512, 7.619, 23.144], [3.158, 3.892, 18.353], [5.026, 10.28, 17.966], [8.513, 9.098, 21.762], [6.742, 9.218, 16.068], [5.015, 2.378, 23.153], [3.24, -0.111, 19.865], [4.888, 1.204, 19.407], [8.373, 0.06, 17.82], [1.523, 6.674, 19.46], [5.01, 6.377, 21.554], [1.47, 7.897, 17.799], [-0.234, 4.961, 22.037], [1.513, 3.844, 21.755], [6.764, 8.766, 23.577], [-0.236, 3.523, 23.571], [6.745, -0.093, 19.906], [8.513, 7.622, 23.145], [8.901, 2.87, 18.518], [8.542, 7.991, 17.783], [6.732, 7.688, 19.602], [5.045, 4.846, 18.115], [6.538, 2.35, 19.247], [8.548, 6.671, 19.432], [3.264, 10.212, 22.053], [-0.232, 7.867, 19.641], [8.516, 6.374, 21.558], [-0.188, 4.22, 17.938], [6.765, 10.214, 22.055], [5.015, 3.848, 21.758], [6.765, 1.081, 23.53], [1.514, 2.376, 23.153], [-0.236, 10.213, 22.054], [8.517, 3.844, 21.753], [6.767, 4.96, 22.034], [-0.233, 1.079, 23.53], [3.262, 8.764, 23.573], [8.348, 1.195, 19.442], [3.265, 1.078, 23.528], [3.19, 8.997, 15.982], [3.236, 5.232, 19.934], [1.23, 2.827, 18.423], [-0.261, 0.254, 19.791], [5.015, 9.102, 21.765], [6.767, 3.523, 23.568], [5.014, 1.13, 21.571], [5.013, 7.62, 23.144], [1.673, 5.333, 17.915], [6.744, 9.095, 18.117], [4.029, 6.138, 14.845], [3.263, 4.96, 22.036], [1.513, 9.099, 21.762], [6.85, 5.223, 19.924], [8.514, 1.125, 21.572], [9.659, 3.416, 12.802], [6.762, 6.326, 23.508], [1.548, -0.078, 17.894], [1.64, 1.191, 19.459], [-0.197, 5.274, 19.831], [5.021, 7.722, 17.653], [3.263, 3.521, 23.569], [7.016, 4.004, 18.186], [3.256, 9.08, 18.021], [5.033, 6.485, 19.381], [9.302, 1.476, 14.489], [3.172, 3.887, 16.155], [7.14, 2.729, 13.668], [1.942, 6.048, 15.481], [5.013, 7.976, 15.278], [6.765, 3.28, 16.397], [6.919, 1.069, 15.424], [0.705, 2.951, 14.429], [6.714, 6.521, 15.042], [5.713, 4.481, 14.667], [3.987, 2.054, 17.57], [3.323, 7.708, 19.563], [-0.183, 8.981, 15.934], [0.304, 5.15, 11.747], [8.416, 7.925, 14.991], [1.453, 4.816, 13.616], [8.53, 5.364, 17.861], [0.074, 4.323, 16.02], [1.508, 10.029, 14.747], [9.022, 6.465, 13.022]]}, "notes_on_the_results": {"known_limit": "Where our DFT code holds a lanthanide's 4f shell in the core, it uses pslibrary's PAW files with an added f projector. That projector was set by agreement with VASP, so a repeat in VASP isn't wholly independent. "}, "run_times": ["melt and quench of 2 cells with the learned potential PET-MAD, 64 runs (164 atoms): 2,838 to 6,521 s each on 4 vCPUs (AMD EPYC, Intel Xeon).", "r²SCAN relaxation in our DFT code, 127 runs (164 atoms): 148 to 838 s each on 16 vCPUs (AMD EPYC, Intel Xeon).", "HSE06 single point in our DFT code, 4 runs (164 atoms): 502 to 893 s each on 16 vCPUs (AMD EPYC, Intel Xeon)."]}